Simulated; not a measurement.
{"formula": "KAl2O2(PO4)", "space_group": "C2/c", "property": "refractive index and optical absorption", "method": {"name": "r²SCAN by independent particles, moved to HSE06's gap, without excitons, local fields, phonons or spin–orbit coupling", "program": "dft", "known_error": "In our tests on 54 crystals with direct gaps over 1.2 eV, it missed the refractive index measured below the gap by 3% on average, while Abbe numbers were about a quarter too high, and absorption near the edge was often only half the measured."}, "notes": ["The onsets share the error of HSE06's gap. In our tests on 19 crystals other than halides to which it gave over 6 eV, HSE06 missed the measured gap, mostly an edge of absorption, by 0.65 eV on average, and was usually too narrow.", "The remaining notes are on the crystal's structure and ground state.", "The gap in r²SCAN is typically 20 to 30% too narrow, by our tests."], "structure": {"cell": {"a": 8.302, "b": 11.171, "c": 5.852, "beta": 112.33}, "sites": [["K", "4e", 0, 0.1003, 0.25], ["Al", "8f", 0.1238, 0.4231, 0.1424], ["P", "4e", 0, 0.7966, 0.25], ["O", "8f", 0.0668, 0.2786, 0.9852], ["O", "8f", 0.1258, 0.455, 0.4472], ["O", "8f", 0.1428, 0.1186, 0.7385]], "relaxed_in": "r²SCAN", "starting_structure": "a calculated one from the Alexandria database"}, "values": {"refractive_index_at_long_wavelengths": 1.57, "electronic_permittivity": 2.46, "refractive_index_at_589_nm": 1.58, "refractive_index_at_589_nm_by_polarisation": {"at 6° from a": 1.57, "along b": 1.58, "nearly perpendicular to the ab plane": 1.59}, "birefringence_at_long_wavelengths": 0.02, "birefringence_at_589_nm": 0.021, "abbe_number": 82, "onset_of_direct_absorption_at_1_per_μm_eV": 6.87, "onset_above_band_gap_eV": 0.36, "onset_of_direct_absorption_at_10_per_μm_eV": 8.69, "direct_absorption_at_589_nm_per_μm": 0, "efficiency_of_an_ideal_solar_cell_0.5_μm_thick_by_direct_absorption_percent": 0.0}, "ground_state": {"method": "r²SCAN", "program": "dft", "energy_above_hull_meV_per_atom": 52, "magnetic_order": "none"}, "notes_on_the_results": {"notes": ["Every transition is moved up by 1.15 eV, which makes the least direct gap 6.59 eV, as in HSE06. The band gap in HSE06 is 6.51 eV, and without phonons nothing is absorbed between the two.", "The transition across r²SCAN's least direct gap, at Γ, is weak: its Kane energy 2|p|²/m is 0.71 eV, as a mean over polarisations. The first transition at that point whose mean Kane energy is 1 eV or more lies 0.73 eV higher.", "Some polarisation reaches 1 per μm at 6.62 eV, and at 7.71 eV all of them do, a spread of 1.09 eV. The first polarisation lies at 49° from a and the last along b, 90° apart.", "Up to 14 eV, the mean ε₂, smoothed by 0.1 eV, has a peak of 2.5 at 12.6 eV."]}, "run_times": {"this_property": ["HSE06 single point with band energies (20 atoms, 24 k-points, bands at 4 k-points): 17 s on 16 vCPUs (Intel Xeon).", "r²SCAN single point with independent-particle optics (20 atoms, 80 k-points, 113 bands, k·p interpolation between the k-points): 54 s on 4 vCPUs (Intel Xeon).", "r²SCAN single point with independent-particle optics (20 atoms, 80 k-points, 1 k-point for the optics, 37 empty bands): 24 s on 4 vCPUs (Intel Xeon).", "Together these used 9.7 vCPU-minutes."]}}